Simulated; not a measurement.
{"title": "A matched pair for the selective deposition of Ru: Ru(EtCp)₂, with PhNMe₂ as the inhibitor, on TiN(100) and on Si₃N₄", "precursor": "Ru(EtCp)₂ [bis(ethylcyclopentadienyl)ruthenium]", "inhibitor": "PhNMe₂ [N,N-dimethylaniline]", "co-reactant": "H₂ [hydrogen]", "series": ["Selective deposition: Ru(EtCp)₂ [bis(ethylcyclopentadienyl)ruthenium], after each inhibitor, on two surfaces. The first is bare TiN(100), and the second is amorphous Si₃N₄ with 4.3 NH₂ and 4.3 NH per nm²"], "method": "Plane-wave PAW DFT, on periodic slabs. Learned potentials quenched any glass and proposed the poses and paths, and r²SCAN+rVV10 refined the lowest, so it gives the structures, bond lengths and charges. The other functionals' energies are single points on those structures, with hybrids only where the slab has a gap. A lower pose or path may exist, and only a few sorts of first reaction were searched. On a layer those were up to three sorts at what is left of the surface, and one attack on the inhibitor.", "known_errors": "Such calculations failed our test of whether they predict a measured selectivity. A kinetic rule, which we fixed beforehand, turned their energies into a call of growth on one surface, on the other, or with no selectivity. It was right for 22 of 50 published cases (44%), where always saying “no selectivity” is right for 25. Of the 25 selective cases it got 6 and had 3 backwards, and it called 9 of the other 25 selective. Where all the functionals agreed it was right for 19 of 38. On 24 further cases it got 11, as does that same guess. This tests the slabs, the energies and that rule together, and says nothing of any one energy's accuracy. The simpler comparisons of rates that are given here weren't tested themselves, and neither they nor the methods' agreement should be read as a forecast of whether or where a film grows. Each surface is one small, ideal patch, which is taken to stay as it is. A rate is that of the most reactive site that was found, however scarce, so a face with few such sites can seem as reactive as one with many. Steps, grain boundaries, dirt, later reactions, the precursor's decomposition in the gas and the growth of nuclei are left out, so a ratio of first steps' rates isn't a film's selectivity. This method's transition states missed our check against measurements: r²SCAN+rVV10 put 18 of 19, mostly of small molecules on silicon and metals, lower against the gas than experiments do, and was off by 0.38 eV on average (76% of their mean size, or 3.7 decades in a rate at 250 °C), and rev-vdW-DF2 by 0.30 eV (59%). A second check judged r²SCAN+rVV10's mean errors by pass marks that we fixed beforehand. Its measurements are mostly of small molecules, and its desorptions mostly of weakly bound ones, near 200 K. The 55 free-energy barriers to desorption from metals were 22% off, mostly too high, which passes, but is no better than guessing one value for all (rev-vdW-DF2 was 30% off, mostly too low, and misses). Without Au and Ag r²SCAN+rVV10's error is 32%, which would miss. The 31 on bare oxides and graphite were 18% off, which passes (rev-vdW-DF2 was 29% off, and misses). The 20 prefactors of desorption were 1.5 decades off, mostly too high, which only just passes, but is no better than guessing one value for all. The 16 free-energy barriers to a first reaction on metals were 26% off, mostly too low, which misses (rev-vdW-DF2 was 26% off, mostly too low, and misses). The 14 free-energy barriers to a layer's decomposition on metals were 51% off, mostly too high, which misses, and is no better than guessing one value for all (rev-vdW-DF2 was 50% off, and misses). The worst was four times too high, in a perfect layer that left its fragments no free site, and 3 more layers gave no value. The 10 chances that a precursor reacts at a collision were 4.2 decades off, too high in 8, which misses, and is no better than guessing one value for all (rev-vdW-DF2 was 4.0 decades off, too high in 8, and misses). About half of those references are our estimates from the dose that saturates a face, whereas the calculation is for its best site. The 12 chances that H₂ or CH₄ reacts at a collision with a metal were 1.6 decades off, too high in 12, which passes (rev-vdW-DF2 was 1.0 decades off, too high in 10, and passes). The 43 full layers' densities were 27% off, which misses. On metals the outcome was right for 42 of 43 molecules that react on heating, and 18 of 27 that leave whole, which misses. Another 5 of its slowest cases hadn't ended. No rate was checked for a precursor of Mo, Ru or Hf, on a native oxide, or for any precursor on a layer. The Si₃N₄ slab isn't in its lowest form. The values here count from the slab as it was prepared, unless they say otherwise.", "definitions": "Energies are electronic ones, in eV, with no zero-point term. A binding energy, a top and a reaction energy count from the surface and the molecule apart, and are negative where they lie lower. A reaction's top is its highest saddle, or what stands in for one, and its products may lie higher still. Its barrier is that top above the whole molecule's bound state, as it's given. No barrier was searched between that state and the gas or a path's start, so the desorption barrier is taken as the binding's size. A reaction's values are those of the site where its path was followed, and its product may lie lower at another. A table of the fastest reaction's rates takes each method's own fastest at each temperature. But on a layer each reaction's way in from the gas was followed too, and gives the top where it's the harder step. A layer's loss counts from the intact layer, with any co-reactant apart. It's that of one of the better-held molecules, so a weaker one may go sooner, and the last ones later. A method that has no value for it is given r²SCAN+rVV10's in the fates. Those and the uptakes are a freshly dosed layer's, before any co-reactant. A star marks what is bound to the surface, and ·H a molecule or ligand that has taken up a hydrogen.", "rates": {"about": "Rates are by transition-state theory, from each named method's energies on r²SCAN+rVV10's structures, with a value for each temperature. The spread is the range of the methods' logarithms. rev-vdW-DF2 and optB88-vdW are close kin, so their agreement shows little. Gases are ideal, with their translation, rigid rotation, symmetry number and spin. Calculated vibrations are r²SCAN+rVV10's harmonic ones, of the whole molecule and of the surface's light atoms that it engages. A small imaginary one counts as real, and any under 50 cm⁻¹ is raised to that. Estimated vibrations come from a rule of ours, which turns a gas's rigid motions into soft vibrations and is fitted to calculated ones, so their prefactors are only typical ones. On 919 calculated states, most of them outside that fit, it misses the free energy's thermal part by 12% on average (about 13-fold in a rate at 280 °C), and by far more with bulky ligands, so it's shifted to match a like calculated state where there is one. For a bulky precursor that is bonded or reacting on an insulator's layer, that shift instead comes from fits of ours to how tightly its structure is held, made on about 4,000 calculated states. With each face left out in turn, they miss those states' thermal part by 5% on average (about threefold in a rate at 250 °C). They're less sure in the most crowded states, and at a top that is no saddle. On a conductor's layer the same fits are used, and are less sure, since they were made on insulators. They're corrected there by half of their mean miss on the clean face, for that precursor or else for others. Every site is taken to cover 0.2 nm², to match the calculated one, to ignore its neighbours and to trap each molecule that strikes it while it's empty. Desorption follows from that by detailed balance. “At once” marks a constant over kT/h, about 10¹³ s⁻¹, where this theory fails and no spread is given. A reaction's rate is how fast an unreacted site is converted for good, if that were its only reaction. A product can fall back until its by-product leaves, or until a further step uses it up, which is assumed to take a second. Only the time that a site spends unreacted is counted, so a rate can exceed that step's. A layer's group that leaves as a molecule counts as lost only once it's in the gas. An H atom that splits off an arriving molecule on a metal is assumed not to return. The rate includes the wait for a molecule, so it can't exceed the collisions, and methods that all reach that limit may still differ on the barrier. Tunnelling, other conformers and a weakly bound molecule's free gliding are left out, so the spread isn't the whole error. These are single steps on an ideal face, and not rates of growth.", "celsius": [150, 250, 350], "pressures_Pa": {"precursor": 10, "inhibitor": 100, "co-reactant": 100}}, "surfaces": {"TiN(100)": {"is": "bare TiN(100)", "work_function_eV": {"r²SCAN+rVV10": 2.79}}, "Si₃N₄": {"is": "amorphous Si₃N₄ with 4.3 NH₂ and 4.3 NH per nm²", "note": "This is one patch of 1.2 nm² of one glass, whose sites differ from each other and from other patches'. Its top has tetrahedra that share an edge, which may be unusually reactive.", "slab's_band_edges_from_the_vacuum_eV": {"r²SCAN+rVV10": {"highest_filled": -4.53, "lowest_empty": -0.76}, "HSE06-D3(BJ)": {"highest_filled": -5.15, "lowest_empty": -0.75}}}}, "precursor_on_the_clean_surfaces": {"TiN(100)": {"cell": "1.16 nm², 104 atoms before the gas, 3×3 k-points and 510 eV", "doubts": ["Some of these results are doubtful; see the notes after them."], "whole_molecule": {"held_by": "no bond or hydrogen bond, going by distances", "shortest_distances_Å": {"its C to the face's Ti": 2.78}, "bader_charge_of_the_bound_molecule_e": -0.08, "binding_energy_eV": {"r²SCAN+rVV10": -1.09, "rev-vdW-DF2": -0.86, "optB88-vdW": -1.1, "spread": "0.24 eV (22%)"}, "vibrations": "calculated", "desorption": {"log10_prefactor_per_second_at_250_C": 17.9, "log10_rate_constant_per_second": {"r²SCAN+rVV10": [5.9, 8.2, 9.8], "rev-vdW-DF2": [8.6, 10.4, 11.6], "optB88-vdW": [5.8, 8.2, 9.7], "spread": [2.8, 2.2, 1.9]}}}, "fastest_reaction_by_r²SCAN+rVV10_at_250_C": {"equation": "Ru(EtCp)₂ → C₁₄H₁₇Ru* + H*, by C–H scission, on the face's metal atoms", "doubts": ["Some of these results are doubtful; see the notes after them."], "sort": "scission of one of its C–H bonds on the face's metal atoms", "lengths_at_its_top_Å": {"C–H, parting": 2.07}, "bader_charge_of_the_gas's_atoms_at_its_end_e": -1.14, "barrier_eV": {"r²SCAN+rVV10": 1.41, "rev-vdW-DF2": 1.35, "optB88-vdW": 1.31, "spread": "0.10 eV (7%)"}, "top_eV": {"r²SCAN+rVV10": 0.33, "rev-vdW-DF2": 0.49, "optB88-vdW": 0.21, "spread": "0.28 eV (85%)"}, "reaction_energy_eV": {"r²SCAN+rVV10": -0.68, "rev-vdW-DF2": -0.2, "optB88-vdW": -0.58, "spread": "0.48 eV (71%)"}, "vibrations": "calculated", "log10_prefactor_per_second_at_250_C": 13.2, "notes_on_the_results": {"doubts": ["By r²SCAN+rVV10 at 250 °C its H could return within a second, so its rate holds only if that H is carried off.", "On its path the molecule comes near its periodic image, so the values include that contact.", "Its reaction energy is that of a lower form of the product, to which no way was calculated."]}}, "log10_rate_of_the_fastest_reaction_per_site_per_second": {"r²SCAN+rVV10": [-3.4, -2.9, -2.6], "rev-vdW-DF2": [-5.3, -4.5, -3.9], "optB88-vdW": [-2.0, -1.8, -1.6], "spread": [3.3, 2.7, 2.3]}, "other_reactions": [{"equation": "Ru(EtCp)₂ → C₁₄H₁₇Ru* + H*, by C–H scission, with the H going to the face's N", "doubts": ["Some of these results are doubtful; see the notes after them."], "r²SCAN+rVV10": {"reaction_energy_eV": -0.38}, "notes_on_the_results": {"doubts": ["At 250 °C its product mostly falls back.", "On its path the molecule comes near its periodic image, so the values include that contact."]}}, {"equation": "Ru(EtCp)₂ → Ru(EtCp)* + EtCp*", "r²SCAN+rVV10": {"top_eV": 1.11, "reaction_energy_eV": -1.98}}], "notes_on_the_results": {"doubts": ["The program warned of the electronic state or energy of the bound molecule (density in vacuum)."]}}, "Si₃N₄": {"cell": "1.16 nm², 105 atoms before the gas, 1×1 k-points and 510 eV", "doubts": ["Some of these results are doubtful; see the notes after them."], "whole_molecule": {"held_by": "no bond or hydrogen bond, going by distances", "shortest_distances_Å": {"its H to the face's Si": 2.65}, "bader_charge_of_the_bound_molecule_e": -0.01, "binding_energy_eV": {"r²SCAN+rVV10": -0.91, "rev-vdW-DF2": -0.8, "optB88-vdW": -1.08, "HSE06-D3(BJ)": -1.05, "ωB97M-V": -1.04, "spread": "0.28 eV (31%)"}, "vibrations": "calculated", "desorption": {"log10_prefactor_per_second_at_250_C": 17.6, "log10_rate_constant_per_second": {"r²SCAN+rVV10": [8.0, 9.8, 11.0], "rev-vdW-DF2": [9.3, 10.9, 12.0], "optB88-vdW": [6.0, 8.2, 9.7], "HSE06-D3(BJ)": [6.3, 8.5, 9.9], "ωB97M-V": [6.5, 8.6, 10.0], "spread": [3.3, 2.7, 2.3]}}}, "fastest_reaction_by_r²SCAN+rVV10_at_250_C": {"equation": "N–H* + Ru(EtCp)₂ → N–Ru(EtCp)* + EtCpH", "doubts": ["Some of these results are doubtful; see the notes after them."], "sort": "exchange of its EtCp with the face's N–H", "lengths_at_its_top_Å": {"N–H, parting": 1.43, "H–C, forming": 1.29, "Ru–N, forming": 2.11}, "barrier_eV": {"r²SCAN+rVV10": 2.53, "rev-vdW-DF2": 2.42, "optB88-vdW": 2.37, "HSE06-D3(BJ)": 2.73, "ωB97M-V": 3.03, "spread": "0.66 eV (26%)"}, "top_eV": {"r²SCAN+rVV10": 1.61, "rev-vdW-DF2": 1.62, "optB88-vdW": 1.29, "HSE06-D3(BJ)": 1.68, "ωB97M-V": 1.99, "spread": "0.70 eV (43%)"}, "reaction_energy_with_the_by_product_in_the_gas_eV": {"r²SCAN+rVV10": 1.74, "rev-vdW-DF2": 1.67, "optB88-vdW": 1.47, "HSE06-D3(BJ)": 1.69, "ωB97M-V": 1.82, "spread": "0.35 eV (20%)"}, "desorption_barrier_of_the_by_product_eV": {"r²SCAN+rVV10": 0.66, "rev-vdW-DF2": 0.56, "optB88-vdW": 0.74, "HSE06-D3(BJ)": 0.54, "ωB97M-V": 0.48, "spread": "0.26 eV (39%)"}, "vibrations": "calculated", "log10_prefactor_per_second_at_250_C": 12.3, "notes_on_the_results": {"doubts": ["A stretch of its way has no located saddle, and a higher one may lie there.", "A path with a saddle 0.18 eV lower was passed over, for its poorer product or its other stages."]}}, "log10_rate_of_the_fastest_reaction_per_site_per_second": {"r²SCAN+rVV10": [-20.0, -16.4, -14.0], "rev-vdW-DF2": [-16.5, -14.1], "optB88-vdW": [-16.2, -13.4, -11.4], "HSE06-D3(BJ)": [-20.8, -17.1, -14.5], "ωB97M-V": [-24.4, -17.0]}, "notes_on_the_results": {"doubts": ["The bound molecule comes within 2.7 Å of its periodic image, so its energy includes that contact."]}}}, "inhibitor_on_the_clean_surfaces": {"TiN(100)": {"cell": "1.16 nm², 104 atoms before the gas, 3×3 k-points and 510 eV", "whole_molecule": {"held_by": "1 bond between its N and the face's Ti", "shortest_distances_Å": {"its N to the face's Ti": 2.59}, "bader_charge_of_the_bound_molecule_e": -0.09, "binding_energy_eV": {"r²SCAN+rVV10": -1.44, "rev-vdW-DF2": -1.21, "optB88-vdW": -1.41, "spread": "0.23 eV (16%)"}, "vibrations": "calculated", "desorption": {"log10_prefactor_per_second_at_250_C": 18.6, "log10_rate_constant_per_second": {"r²SCAN+rVV10": [2.5, 5.6, 7.7], "rev-vdW-DF2": [5.4, 7.9, 9.6], "optB88-vdW": [2.9, 6.0, 8.0], "spread": [2.9, 2.3, 1.9]}}}, "fastest_reaction_by_r²SCAN+rVV10_at_250_C": {"equation": "PhNMe₂ → C₈H₁₀N* + H*, by C–H scission, on the face's metal atoms", "doubts": ["Some of these results are doubtful; see the notes after them."], "sort": "scission of one of its C–H bonds on the face's metal atoms", "lengths_at_its_top_Å": {"C–H, parting": 1.64}, "bader_charge_of_the_gas's_atoms_at_its_end_e": -1.14, "barrier_eV": {"r²SCAN+rVV10": 1.63, "rev-vdW-DF2": 1.7, "optB88-vdW": 1.69, "spread": "0.07 eV (4%)"}, "top_eV": {"r²SCAN+rVV10": 0.19, "rev-vdW-DF2": 0.5, "optB88-vdW": 0.28, "spread": "0.31 eV (163%)"}, "reaction_energy_eV": {"r²SCAN+rVV10": -0.55, "rev-vdW-DF2": -0.12, "optB88-vdW": -0.41, "spread": "0.43 eV (78%)"}, "vibrations": "calculated", "log10_prefactor_per_second_at_250_C": 12.6, "notes_on_the_results": {"doubts": ["By r²SCAN+rVV10 at 250 °C its H could return within a second, so its rate holds only if that H is carried off.", "Its reaction energy is that of a lower form of the product, to which no way was calculated."]}}, "log10_rate_of_the_fastest_reaction_per_site_per_second": {"r²SCAN+rVV10": [-2.0, -1.7], "rev-vdW-DF2": [-4.2], "optB88-vdW": [-5.5, -2.8, -2.4]}, "other_reactions": [{"equation": "PhNMe₂ → C₈H₁₀N* + H*, by C–H scission, with the H going to the face's N", "r²SCAN+rVV10": {"reaction_energy_eV": -0.26}, "notes_on_the_results": {"doubts": ["At 250 °C its product mostly falls back."]}}]}, "Si₃N₄": {"cell": "1.16 nm², 105 atoms before the gas, 1×1 k-points and 510 eV", "whole_molecule": {"held_by": "no bond or hydrogen bond, going by distances", "shortest_distances_Å": {"its H to the face's H": 2.02}, "bader_charge_of_the_bound_molecule_e": -0.02, "binding_energy_eV": {"r²SCAN+rVV10": -0.8, "rev-vdW-DF2": -0.71, "optB88-vdW": -0.93, "HSE06-D3(BJ)": -0.9, "ωB97M-V": -0.9, "spread": "0.22 eV (28%)"}, "vibrations": "calculated", "desorption": {"log10_prefactor_per_second_at_250_C": 17.5, "log10_rate_constant_per_second": {"r²SCAN+rVV10": [9.3, 10.9, 11.9], "rev-vdW-DF2": [10.3, 11.7, 12.6], "optB88-vdW": [7.7, 9.6, 10.8], "HSE06-D3(BJ)": [8.1, 9.9, 11.1], "ωB97M-V": [8.1, 9.9, 11.1], "spread": [2.6, 2.1, 1.8]}}}, "reactions": "None was found, of the sorts that are searched."}}, "inhibitor_layers": {"TiN(100)": {"form": "a layer of C₈H₁₀N from PhNMe₂, held by C–Ti and N–Ti bonds (PhNMe₂ → C₈H₁₀N* + ½ H₂)", "doubts": ["Some of these results are doubtful; see the notes after them."], "molecules_in_the_cell": 4, "molecules_per_nm2": 2.2, "height_Å": 5.7, "bonds_to_the_face": {"N–Ti": {"for_each_molecule": 1.0, "mean_Å": 2.4}, "C–Ti": {"for_each_molecule": 1.0, "mean_Å": 2.22}}, "share_of_the_face_hidden_from_above": 0.9, "widest_opening_from_above_Å": 1.2, "energy_of_adding_the_first_eV": {"r²SCAN+rVV10": -0.61, "rev-vdW-DF2": -0.33, "optB88-vdW": -0.55, "spread": "0.28 eV (46%)"}, "loss_by_H₂": {"equation": "C₈H₁₀N* + H₂ → PhNMe₂ + H*", "top_eV": {"r²SCAN+rVV10": 0.6, "rev-vdW-DF2": 0.63, "optB88-vdW": 0.68, "spread": "0.08 eV (13%)"}, "reaction_energy_with_the_by_product_in_the_gas_eV": {"r²SCAN+rVV10": 1.27, "rev-vdW-DF2": 1.13, "optB88-vdW": 1.41, "spread": "0.28 eV (22%)"}, "vibrations": "calculated", "log10_rate_per_molecule_per_second": {"r²SCAN+rVV10": [-5.7, -3.0, -1.8], "rev-vdW-DF2": [-4.7, -3.1, -2.1], "optB88-vdW": [-7.4, -4.2, -2.5], "spread": [2.7, 1.2, 0.7]}}, "notes_on_the_results": {"doubts": ["The program warned of the cell with 1 molecule (density in vacuum).", "The program warned of the cell with 2 molecules (density in vacuum).", "The program warned of the cell with 3 molecules (density in vacuum).", "The program warned of the cell with 4 molecules (density in vacuum).", "The program warned of the cell with 5 molecules (density in vacuum).", "The program warned of the layer with a hole (density in vacuum)."]}}, "Si₃N₄": {"no_layer": "No layer was built, since by r²SCAN+rVV10 the whole molecule leaves within a second even at 100 °C, and no reaction that was found would leave a lasting product within an hour at 1 kPa and up to 400 °C."}}, "precursor_on_a_full_layer": {"TiN(100)": {"note": "These take the layer as given, though r²SCAN+rVV10 doesn't show it to stay at 150 or 250 °C.", "cell": "1.78 nm², with 236 atoms in the slab and its layer, 2×2 k-points and a cutoff of 510 eV", "not_searched": ["The clean face's reaction Ru(EtCp)₂ → Ru(EtCp)* + EtCp* wasn't searched here.", "The clean face's reaction Ru(EtCp)₂ → C₁₄H₁₇Ru* + H*, by C–H scission, with the H going to the face's N wasn't searched here."], "whole_molecule": {"held_by": "no bond or hydrogen bond, going by distances", "shortest_distances_Å": {"its H to an inhibitor's H": 2.08}, "height_of_its_Ru_above_the_undisturbed_layer's_highest_heavy_atom_Å": 2.7, "bader_charge_of_the_bound_molecule_e": -0.02, "binding_energy_eV": {"r²SCAN+rVV10": -0.8, "rev-vdW-DF2": -0.69, "optB88-vdW": -1.0, "spread": "0.31 eV (39%)"}, "vibrations": "estimated", "desorption": {"log10_prefactor_per_second_at_250_C": 18.2, "log10_rate_constant_per_second": {"r²SCAN+rVV10": [10.1, 11.7, 12.7], "rev-vdW-DF2": [11.4, 12.7, "at once"], "optB88-vdW": [7.7, 9.7, 11.1], "spread": [3.7, 3.0, null]}}}, "fastest_reaction_by_r²SCAN+rVV10_at_250_C": {"equation": "Ru(EtCp)₂ → C₁₄H₁₇Ru* + H*, by C–H scission, on the face's metal atoms", "doubts": ["Its way in between the inhibitors wasn't followed all the way from the gas, and may have a higher point.", "Some of these results are doubtful; see the notes after them."], "sort": "scission of one of its C–H bonds on the face's metal atoms", "lengths_at_its_top_Å": {"C–H, parting": 1.67}, "reaction_energy_eV": {"r²SCAN+rVV10": 1.42, "rev-vdW-DF2": 1.9, "optB88-vdW": 1.49, "spread": "0.48 eV (34%)"}, "vibrations": "estimated", "log10_prefactor_per_second_at_250_C": 12.1, "notes_on_the_results": {"doubts": ["By r²SCAN+rVV10 at 250 °C its H could return within a second, so its rate holds only if that H is carried off."]}}}}, "precursor_on_a_layer_with_one_molecule_missing": {"TiN(100)": {"note": "These take the layer as given, though r²SCAN+rVV10 doesn't show it to stay at 150 or 250 °C.", "cell": "1.78 nm², with 217 atoms in the slab and its layer, 2×2 k-points and a cutoff of 510 eV", "not_searched": ["The clean face's reaction Ru(EtCp)₂ → Ru(EtCp)* + EtCp* wasn't searched here.", "The clean face's reaction Ru(EtCp)₂ → C₁₄H₁₇Ru* + H*, by C–H scission, with the H going to the face's N wasn't searched here."], "whole_molecule": {"held_by": "no bond or hydrogen bond, going by distances", "shortest_distances_Å": {"its C to the face's Ti": 2.89}, "height_of_its_Ru_above_the_undisturbed_layer's_highest_heavy_atom_Å": 0.0, "bader_charge_of_the_bound_molecule_e": -0.05, "binding_energy_eV": {"r²SCAN+rVV10": -1.37, "rev-vdW-DF2": -1.2, "optB88-vdW": -1.57, "spread": "0.37 eV (27%)"}, "vibrations": "estimated", "desorption": {"log10_prefactor_per_second_at_250_C": 18.2, "log10_rate_constant_per_second": {"r²SCAN+rVV10": [3.3, 6.2, 8.1], "rev-vdW-DF2": [5.2, 7.8, 9.4], "optB88-vdW": [0.8, 4.2, 6.4], "spread": [4.4, 3.6, 3.0]}}}, "fastest_reaction_by_r²SCAN+rVV10_at_250_C": {"equation": "Ru(EtCp)₂ → C₁₄H₁₇Ru* + H*, by C–H scission, on the face's metal atoms", "doubts": ["Its way in between the inhibitors wasn't followed all the way from the gas, and may have a higher point.", "Some of these results are doubtful; see the notes after them."], "sort": "scission of one of its C–H bonds on the face's metal atoms", "lengths_at_its_top_Å": {"C–H, parting": 1.68}, "vibrations": "estimated", "log10_prefactor_per_second_at_250_C": 12.5, "notes_on_the_results": {"doubts": ["By r²SCAN+rVV10 at 250 °C its H could return within a second, so its rate holds only if that H is carried off.", "Its saddle wasn't followed down to the reactants and the products."]}}}}, "comparison": {"about": "These are calculated steps on ideal slabs, and no forecast of whether or where a film grows, even where the methods agree. A rule that we built on such steps called 22 of 50 published cases of selective deposition rightly (44%), where always saying “no selectivity” gets 25. What follows comes from the same states as the rates above. The precursor's uptake is how often an empty site gains it for at least a second. Where the bound molecule stays that long, every collision is assumed to count, less any that a calculated saddle before that state turns back. Otherwise it's the collisions times the chance of its likeliest reaction that leaves its central atom there. It has a range where a product can fall back or carry that atom off, or where the whole molecule, if it ignored its neighbours, would fill most sites but leaves within a second, as the further step that uses that state up takes a second or no time. Where r²SCAN+rVV10 has a by-product leave within that second, its calculated exit is the further step, and gives no range. By our own criterion the inhibitor stays where a lone molecule takes the layer's form within 100 s at 100 Pa, and then can't return to the gas within a second. A form that loses an H to a metal, or an acidic one to a bare metallic nitride's N or a metal's adsorbed O (whose hop to the metal is assumed), stays instead unless it's over 0.2 eV uphill in free energy, with that H adsorbed or gone as H₂ at 0.1 Pa, and always where we lack the H's energy. The layer is then taken to be complete, unless heat removes one of its molecules, or takes one over the top of a scission on a metal (other than a β hydrogen's), within a second, which may only thin it, and the precursor then has no rate. Nor has it where a form that wouldn't last crosses such a top, or loses one of two fragments other than H, sooner than it returns to the gas. Otherwise, where no form stays the surface is taken to be clean, though a few molecules may still break there, and where only another form does, whose layer wasn't calculated, the precursor has no rate. A layer is full by our own cut-off on what a further molecule gains, and a missing molecule's site is as it was before the inhibitor came. Further bonds, cross-links and reactions of a molecule's leftover ligands are left out, and only a few sorts of loss were searched. A form that has given off a by-product is assumed not to return, though on a hydroxylated oxide it might, by taking a neighbouring OH's proton.", "the_inhibitor's_fate": {"TiN(100)": {"note": "These leave out its decomposition, which has no calculated rate.", "r²SCAN+rVV10": ["reacts too slowly to stay", "reacts too slowly to stay", "stays unless it decomposes"], "rev-vdW-DF2": ["reacts too slowly to stay", "doesn't stay", "doesn't stay"], "optB88-vdW": ["reacts too slowly to stay", "reacts too slowly to stay", "reacts too slowly to stay"]}, "Si₃N₄": {"r²SCAN+rVV10": ["doesn't stay", "doesn't stay", "doesn't stay"], "rev-vdW-DF2": ["doesn't stay", "doesn't stay", "doesn't stay"], "optB88-vdW": ["doesn't stay", "doesn't stay", "doesn't stay"], "HSE06-D3(BJ)": ["doesn't stay", "doesn't stay", "doesn't stay"], "ωB97M-V": ["doesn't stay", "doesn't stay", "doesn't stay"]}}, "log10_of_the_precursor's_uptake_on_TiN(100)_over_that_on_Si₃N₄": {"without the inhibitor": {"r²SCAN+rVV10": ["16.6 to 21.8", "13.5 to 17.7", "11.4 to 15.0"], "rev-vdW-DF2": ["14.8 to 18.7", "12.1 to 15.2", "10.2 to 12.9"], "optB88-vdW": ["14.2 to 17.1", "11.6 to 13.9", "9.8 to 11.8"], "spread": [4.7, 3.8, 3.2]}}, "at_250_C": {"the inhibitor": "By r²SCAN+rVV10, on TiN(100) the inhibitor reacts too slowly to stay, and on Si₃N₄ it doesn't stay. On TiN(100) the inhibitor would react in about 10^2.0 s, so a longer dose or a slightly lower barrier would leave some of it.", "without the inhibitor": "By r²SCAN+rVV10, on TiN(100) the precursor is taken up by reacting (Ru(EtCp)₂ → C₁₄H₁₇Ru* + H*, by C–H scission, on the face's metal atoms), at about 10^-3 s⁻¹, or at about 10^1 s⁻¹ if the product of another path (Ru(EtCp)₂ → C₁₄H₁₇Ru* + H*, by C–H scission, with the H going to the face's N), which can fall back, is used up at once. On TiN(100) that holds only if the H that it loses doesn't return. On Si₃N₄ the precursor is taken up by reacting (N–H* + Ru(EtCp)₂ → N–Ru(EtCp)* + EtCpH), at under 10^-10 s⁻¹. On Si₃N₄ part of that reaction's way has no calculated top, so the rate may be too high. On Si₃N₄ that reaction may have an easier way than the one that is given, so the rate may be too low. Its calculated uptake is at least tenfold faster on TiN(100) by all 3 methods."}}, "run_times": {"about": "Measured hours of all the calculations that this pair draws on, most of which other records share. A card is a GPU.", "programs": ["dft", "dft", "PET-MAD-S 1.6.0", "simple-dftd3 1.7"], "r²SCAN+rVV10": {"core_hours": 1664.92, "card_hours": 0.33}, "rev-vdW-DF2": {"core_hours": 137.04}, "optB88-vdW": {"core_hours": 131.8}, "HSE06-D3(BJ)": {"core_hours": 0.07, "card_hours": 0.04}, "ωB97M-V": {"core_hours": 0.19, "card_hours": 0.07}, "searches, and other runs": {"core_hours": 459.34, "card_hours": 0.16}}}